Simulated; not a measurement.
{"formula": "RbMnW2O8", "space_group": "C2/m", "property": "Bader charges", "method": {"name": "r²SCAN+U (U = 1.7 eV on Mn and 3 eV on W), with Bader's analysis of the density", "program": "our DFT code", "known_error": "In our tests on over 100 crystals, our DFT code's and VASP's mean charges of an element differed by 0.01 e in the median, and by about 0.3 e at most, in perchlorates, where our DFT code's match a calculation with all the electrons."}, "notes": ["Sites are numbered by element in the order of the structure's list, and are given only where an element's atoms differ by 0.05 e or more.", "A Bader charge is not an oxidation state: in a salt it's usually smaller, and in an alloy it also counts how the atoms share the space.", "Our own script averages the atoms' charges, and gives any maximum of the density on a bond between two like atoms of a non-metal or metalloid to those atoms.", "The values leave out spin–orbit coupling.", "The remaining notes are on the crystal's structure and ground state.", "In our tests on oxides, the gap in r²SCAN with a U missed measured ones by 0.5 eV on average, and was about as often too wide as too narrow.", "r²SCAN+U can choose the wrong magnetic order, or give one to a crystal that really has none."], "values": {"mean_charges_e": {"Rb": 0.9, "Mn": 1.99, "W": 3.01, "O": -1.11}, "charges_of_unlike_sites_e": {"O1": -1.12, "O2": -1.04, "O3": -1.15}, "mean_basin_volumes_Å3": {"Rb": 25.5, "Mn": 7.7, "W": 12.1, "O": 18.2}}, "structure": {"cell": {"a": 10.09, "b": 5.652, "c": 7.447, "beta": 93.13}, "sites": [["Rb", "2a", 0, 0, 0], ["Mn", "2c", 0, 0, 0.5], ["W", "4i", 0.3395, 0, 0.2675], ["O", "4i", 0.177, 0, 0.3431], ["O", "4i", 0.33, 0, 0.0335], ["O", "8j", 0.072, 0.2369, 0.6598]], "relaxed_in": "r²SCAN+U (U = 1.7 eV on Mn and 3 eV on W)", "starting_structure": "a calculated one from the Open Quantum Materials Database"}, "ground_state": {"method": "r²SCAN+U", "program": "our DFT code", "energy_above_hull_meV_per_atom": 58, "magnetic_order": "antiferromagnetic"}, "notes_on_the_results": {"notes": ["The basins leave out 4% of the cell, where the density is under 0.001 electrons per bohr³."]}, "run_times": {"this_property": ["Our DFT code, r²SCAN+U single point with Bader charges (24 atoms, 90 k-points, spin-polarised): 82 s on 16 vCPUs (Intel Xeon)."]}}